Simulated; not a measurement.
{"material": "amorphous Ta₅₅Hf₂₇Al₁₈ oxide", "nominal_atomic_percent": {"Al": 5.65, "Hf": 8.48, "O": 68.6, "Ta": 17.27}, "how_its_cells_were_made": "The learned potential PET-MAD-S 1.6 cooled 6 melts of about 99 atoms (starting temperature 4000 to 4500 K) at 89 to 99 K/ps, with its pressure corrected to DFT's, to 45% of their starting temperature, and then to 300 K in a few ps. VASP, in r²SCAN+rVV10 without spin, then relaxed each glass's atoms and volume at 0 K. Springs kept the hot anions from pairing. So fast a quench leaves more disorder than a real glass has, and the composition may really crystallise or unmix.", "cell": "Number 6 of 6. One cell's values scatter about the glass's.", "atoms_in_the_cell": {"Al": 5, "Hf": 9, "O": 68, "Ta": 17}, "structure": {"method": "A learned potential's quench, last relaxed in r²SCAN+rVV10 by our DFT code.", "cubic_cell_side_angstrom": 10.788, "positions_angstrom": {"Al": [[0.99, 8.17, 1.63], [3.99, 5.73, 5.36], [1.12, 1.8, 0.38], [3.84, 9.84, 5.42], [5.15, 4.55, 10.37]], "Hf": [[1.68, 5.13, 0.25], [1.14, 9.88, 6.65], [0.04, 2.98, 3.06], [7.06, 3.89, 2.75], [5.97, 1.88, 0.56], [1.6, 0.29, 3.68], [9.53, 5.9, 2.77], [1.78, 9.97, 9.96], [10.77, 7.18, 9.12]], "O": [[8.37, 4.67, 1.17], [10.73, 1.0, 6.22], [4.89, 1.56, 7.19], [0.0, 4.61, 1.6], [3.6, 9.32, 0.1], [8.29, 10.4, 0.7], [4.74, 2.92, 9.73], [8.5, 4.55, 9.13], [5.6, 10.43, 2.33], [6.22, 8.78, 0.25], [1.9, 9.72, 1.87], [1.84, 2.38, 4.23], [6.01, 4.14, 7.04], [2.59, 1.07, 10.35], [6.01, 5.54, 9.26], [6.58, 2.79, 4.69], [0.14, 4.8, 4.22], [6.9, 1.8, 2.36], [4.46, 7.73, 8.85], [8.95, 7.89, 8.91], [8.9, 9.56, 3.1], [3.02, 8.58, 6.4], [2.42, 2.39, 7.91], [6.11, 3.84, 0.87], [10.12, 2.3, 0.96], [3.33, 5.82, 6.94], [1.69, 1.76, 2.05], [3.79, 5.27, 0.36], [0.57, 8.4, 10.7], [5.55, 6.5, 5.29], [6.76, 8.25, 3.35], [7.39, 5.75, 3.43], [8.53, 4.66, 6.45], [9.89, 9.45, 6.63], [8.69, 10.56, 8.72], [10.69, 7.42, 2.68], [8.5, 7.34, 1.37], [7.9, 2.2, 10.49], [7.48, 7.02, 7.06], [1.4, 8.57, 8.32], [2.37, 4.35, 2.25], [6.43, 9.41, 8.08], [8.94, 3.53, 3.34], [2.14, 6.83, 1.47], [0.21, 0.27, 10.72], [3.36, 9.65, 3.72], [3.06, 6.39, 4.06], [4.62, 7.61, 2.12], [10.06, 2.25, 9.04], [9.18, 6.64, 4.81], [0.11, 6.54, 7.15], [4.5, 1.69, 4.26], [1.26, 3.36, 10.37], [4.22, 1.99, 1.67], [10.53, 5.56, 10.21], [7.94, 0.69, 4.84], [2.51, 0.2, 5.63], [7.88, 8.93, 5.56], [10.42, 0.95, 3.6], [0.29, 3.78, 6.8], [3.79, 3.96, 5.22], [0.54, 9.61, 4.62], [5.5, 10.3, 5.16], [5.44, 0.49, 9.96], [1.99, 6.31, 9.31], [4.8, 4.45, 2.97], [1.06, 0.23, 8.31], [3.61, 10.31, 8.58]], "Ta": [[7.61, 8.84, 1.72], [3.34, 2.89, 3.05], [6.26, 0.78, 3.97], [5.16, 2.91, 5.93], [10.21, 5.27, 5.94], [0.51, 2.09, 7.6], [9.14, 0.74, 10.25], [9.51, 3.93, 10.74], [7.24, 7.16, 4.84], [8.22, 8.96, 7.56], [4.05, 9.35, 1.98], [3.79, 1.49, 8.84], [2.95, 7.28, 7.94], [3.66, 5.95, 2.37], [5.24, 9.39, 9.54], [9.43, 10.3, 4.69], [7.29, 5.28, 7.92]]}}, "density": {"method": "The volume that VASP's r²SCAN+rVV10 gave after the learned potential's quench.", "known_error": "It was 4% from the measured density (root mean square) in 45 oxide glasses and dense films.", "g_per_cm3": 7.81}, "thermal_conductivity": {"method": "Calculated by the harmonic theory of Allen and Feldman, in r²SCAN+rVV10 without spin, by our plane-wave PAW DFT code. That relaxed the cell's atoms again at its volume, to 0.003 eV/Å, and found its force constants by perturbation theory, at 500 eV and Γ. They were interpolated to 4×4×4 wavevectors, with the long-ranged forces of the Born charges. A mode's diffusivity sums its couplings to the others by the heat flux, and we gave that sum's delta function a Gaussian's standard deviation of 1.2 meV, which is four spacings of the lower half of the modes. The modes have Bose–Einstein statistics, and the structure is frozen at every temperature. Anharmonicity, the long free paths of sound waves, any electrons' heat and a film's interfaces are left out.", "known_error": "It usually reads low, and it failed its check on films. For about 55 bulk oxide glasses at room temperature, it gave a median 0.8 of the measured value, and 0.65 to 1.1 for eight in ten. About a quarter of those were measured as diffusivities, which we multiplied by our own heat capacities. For 19 oxide and nitride films the median was 0.8 too, but that range was 0.5 to 1.6, and it predicted the changes between one laboratory's films no better than assuming none. In–Zn and In–Ga–Zn oxides read 0.45 to 0.75, and no oxide of Hf or Zr could be checked. Other temperatures are nearly unchecked, and the cold values can be much lower still, as Si₃N₄'s was at 100 K.", "at_300_k_w_per_m_k": 0.73, "along_x_y_and_z_at_300_k_w_per_m_k": [0.74, 0.704, 0.746], "by_temperature_w_per_m_k": {"100 K": 0.356, "150 K": 0.494, "200 K": 0.597, "250 K": 0.674, "300 K": 0.73, "400 K": 0.804, "500 K": 0.847, "600 K": 0.873}}, "dielectric_response": {"method": "Perturbation theory in r²SCAN+rVV10 by our DFT code, on a shifted 2×2×2 mesh, with the ions' part from the harmonic modes at Γ. One soft mode can dominate that part in a cell.", "known_error": "These weren't themselves checked against measurements. In 356 oxide cells both constants were a median 2% above those of a method in VASP, whose static constant erred by about 25% against measured oxides. That one was 1.6 to 1.8 times too high for five of nine films with much La or Zr, and only 0.4 to 0.6 of the four highest measured constants, those of Nb₂O₅, SrTa₂O₆, LaLuO₃ and a bismuth borate.", "electronic_dielectric_constant": 4.24, "static_dielectric_constant": 19.1, "mean_born_charges_e": {"Al": 3.17, "Hf": 5.05, "O": -2.4, "Ta": 5.99}}, "run_times": ["r²SCAN+rVV10 relaxation, perturbation theory with a field and Allen–Feldman sums in our DFT code (99 atoms): 601 s on 16 vCPUs (AMD EPYC)."]}